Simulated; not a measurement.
{"formula": "Li5SbS3I2", "space_group": "Pnnm", "property": "orbital make-up of the electronic states", "method": {"name": "r²SCAN, with Löwdin's projections of the states", "program": "our DFT code", "known_error": "In our tests on 61 crystals, our DFT code and VASP agreed within 0.05 eV on a centre and 1 point on a share nine times in ten, but another choice of orbitals often changes a share by 10 to 60% of itself, and typically moves a centre by 0.1 eV, or by 0.3 for an early metal's d and 0.7 for a metal's p."}, "notes": ["Our DFT code projects the states on free atoms' orbitals, made orthogonal by Löwdin's method, and our own script averages over energy, so counts and shares are approximate.", "A shell's centre is the mean energy of the middle 80% of its filled states, over all its element's atoms, and its marks are the means around their 10% and 90% points. Its count includes its share of the bonds, so a formally empty shell has one too.", "Energies are from the valence-band top, and states are counted down to −17 eV. A shell may have gaps between its marks, so its centre is a mean and needn't be a level. Weight in a distant band can pull a mark far out, and the centre too.", "The shares of the highest filled and the lowest empty state are means over any states that are degenerate with them. Those within 0.3 eV can differ, since a flatter band nearby can outweigh that state.", "The rest of the states lies in shells that aren't named, such as most elements' outer s, or in no orbital, as between the atoms. Most metals' empty p shells aren't projected on, so their neighbours' counts and shares take in part of that weight.", "These states are calculated without spin–orbit coupling, which would split I 5p and Sb 5p.", "The remaining notes are on the crystal's structure and ground state.", "The gap in r²SCAN is typically 20 to 30% too narrow, by our tests."], "caution": "The crystal's structure or ground state is in some doubt; see the notes after the results.", "structure": {"cell": {"a": 10.453, "b": 13.536, "c": 7.539}, "sites": [["Li", "4g", 0.1878, 0.0386, 0], ["Li", "8h", 0.0611, 0.4026, 0.231], ["Li", "8h", 0.2016, 0.748, 0.2509], ["Sb", "4g", 0.2999, 0.5052, 0], ["S", "4g", 0.2008, 0.3404, 0], ["S", "8h", 0.1715, 0.5671, 0.2481], ["I", "4g", 0.0572, 0.8582, 0], ["I", "4g", 0.4275, 0.7627, 0]], "relaxed_in": "r²SCAN", "starting_structure": "a measured one from the Crystallography Open Database"}, "values": {"filled_shells": {"Sb 5s": {"electrons_per_atom": 1.8, "centre_eV": -7.97, "lower_mark_eV": -13.0, "upper_mark_eV": -1.3}, "Sb 5p": {"electrons_per_atom": 2.5, "centre_eV": null, "lower_mark_eV": null, "upper_mark_eV": -0.6}, "S 3p": {"electrons_per_atom": 5.0, "centre_eV": -1.83, "lower_mark_eV": -3.7, "upper_mark_eV": -0.7}, "I 5p": {"electrons_per_atom": 5.7, "centre_eV": -1.52, "lower_mark_eV": -2.7, "upper_mark_eV": -0.7}}, "shares_within_0.3_eV_of_the_valence_band_top_percent": {"S 3p": 53, "I 5p": 17, "Sb 5p": 16, "Sb 5s": 11, "the rest": 3}, "shares_within_0.3_eV_of_the_conduction_band_bottom_percent": {"Sb 5p": 44, "S 3p": 27, "Sb 5s": 6, "I 5p": 1, "the rest": 23}, "shares_of_the_highest_filled_state_percent": {"S 3p": 55, "Sb 5p": 16, "Sb 5s": 14, "I 5p": 13, "the rest": 2}, "shares_of_the_lowest_empty_state_percent": {"Sb 5p": 45, "S 3p": 27, "Sb 5s": 5, "I 5p": 1, "the rest": 22}}, "ground_state": {"method": "r²SCAN", "program": "our DFT code", "energy_above_hull_meV_per_atom": 0, "magnetic_order": "none"}, "notes_on_the_results": {"notes": ["Part of Sb 5p lies far down, among the s bands, which pull its lower mark down to −10.8 eV, and can pull its centre too, which comes out at −3.48 eV, so neither is given as a value.", "The remaining notes are on the crystal's structure and ground state.", "The competing phase LiI in space group P6_3mc has its ions in tetrahedra, and isn't the usual form, which is rock salt."]}, "run_times": {"this_property": ["Our DFT code, r²SCAN single point with density of states (44 atoms, 36 k-points, 192-point k-mesh for the density of states): 5.5 min on 16 vCPUs (AMD EPYC)."]}}